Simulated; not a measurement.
{"formula": "MgTaCoIr", "space_group": "F-43m", "property": "surface energy and work function", "of": {"face": "(1 0 0)", "termination": "half a plane of CoIr, with MgTa at 1.55 Å beneath it as cut"}, "method": {"name": "r²SCAN on a slab", "program": "dft", "known_error": "In our r²SCAN tests on four faces of Fe and Ni, work functions were 0.25 to 1.0 eV too low, and Fe's mean surface energy matched measurement; other magnets' are untested."}, "notes": ["The slab was started in the crystal's magnetic order, and no other was tried at the face.", "The surface stress is rough: in our test on one face of a metal, it went from 0.8 to 1.9 N/m with the mesh and the thickness.", "The moments are sizes, for each element's outermost atoms, however deep those lie. Each is within a sphere whose radius is about 0.4 of its atom's shortest bond, so a change in that bond at the face changes the value by that alone.", "The cut leaves half of one plane on each side, and a face that ends in a whole plane can have very different values.", "The cut breaks 21.0 Co–Ir (3.09 Å), 10.5 Mg–Co (2.68 Å), 10.5 Mg–Ir (2.68 Å), 10.5 Mg–Ta (3.09 Å), 10.5 Ta–Co (2.68 Å) and 10.5 Ta–Ir (2.68 Å) bonds per nm², for the two new faces together.", "The slab is bare and stoichiometric. A learned potential (PET-OMat) chose its cut and starting positions, from which r²SCAN relaxed it. A reconstruction may have been missed, and no other thickness was tried.", "The values leave out spin–orbit coupling.", "The remaining notes are on the crystal's structure and ground state.", "r²SCAN can give a metal moments that are too large, or that the real one lacks, and can choose the wrong order."], "values": {"surface_energy_J_per_m2": 2.79, "work_function_eV": 4.21, "tensile_surface_stress_averaged_over_directions_N_per_m": 1.5, "outer_atoms_move_out_from_slab_middle_A": {"Ir": -0.18, "Co": -0.21}, "moment_within_spheres_of_topmost_atoms_μB": {"Co": 1.64}, "their_moment_within_spheres_in_the_crystal_μB": {"Co": 1.51}}, "structure": {"cell": {"a": 6.178}, "sites": [["Mg", "4a", 0, 0, 0], ["Ta", "4b", 0.5, 0.5, 0.5], ["Co", "4c", 0.25, 0.25, 0.25], ["Ir", "4d", 0.75, 0.75, 0.75]], "relaxed_in": "r²SCAN", "starting_structure": "a calculated one from the Alexandria database", "slab": {"atoms": 32, "thickness_A": 12.4, "surface_cell": {"a": 6.18, "b": 6.18, "gamma": 90.0}}}, "ground_state": {"method": "r²SCAN", "program": "dft", "energy_above_hull_meV_per_atom": 0, "magnetic_order": "antiferromagnetic"}, "notes_on_the_results": {"notes": ["Another cut of this face gives 2.84 J/m², as the mean of its two sides.", "Another cut of this face gives 3.06 J/m²."]}, "run_times": {"this_property": ["The learned potential PET-OMat, first guess at the structure, which DFT may not use (8 atoms): 7 s on 4 vCPUs (Intel Xeon).", "The learned potential PET-OMat, screening and relaxations of candidate slabs, 3 runs (at most 96 atoms): from 30 s (1 face) to 1.8 min (8 faces) on 16 vCPUs (AMD EPYC), summing to 3.2 min.", "r²SCAN relaxation in a fixed cell, 6 runs (spin-polarised, cell with vacuum): from 41 s (16 atoms, 81 k-points, 5 steps) to 4.0 min (32 atoms, 36 k-points, 6 steps) on 16 vCPUs, summing to 12 min.", "r²SCAN single point, 11 runs (spin-polarised): from 17 s (8 atoms, 1,859 k-points) to 3.1 min (48 atoms, 56 k-points, cell with vacuum) on 16 vCPUs (AMD EPYC), summing to 13 min.", "Together these used 7.7 vCPU-hours.", "These runs were for 6 cuts of its faces together."]}}